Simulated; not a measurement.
{"formula": "MgGa2Se4", "space_group": "I-42m", "property": "effective masses", "method": {"name": "r²SCAN+rVV10 without spin–orbit coupling or phonons, as the bare bands' conductivity masses, averaged over each edge's carriers at 300 K", "program": "The DFT code and BoltzTraP2 26.3.1", "known_error": "In our tests against HSE06 with spin–orbit coupling, r²SCAN's mean masses were 8% off for the electrons of 12 semiconductors and 13% off for the holes of nine, which were mostly too light."}, "notes": ["A carrier's mass is the harmonic mean over directions.", "The distance to the next band is the least at one k-point, among the states within 0.1 eV of the edge.", "Coordinates of k are in the reciprocal axes of the conventional cell.", "The remaining notes are on the crystal's structure and ground state.", "The gap in r²SCAN+rVV10 is typically 20 to 30% too narrow, by our tests."], "caution": "The crystal's structure or ground state is in some doubt; see the notes after the results.", "values": {"electron_mass_mₑ": 0.18, "electron_masses_by_direction_mₑ": {"in the ab plane": 0.17, "along c": 0.21}, "electron_density_of_states_mass_mₑ": 0.17, "effective_density_of_conduction_states_at_300_K_per_cm3": 1.8e+18, "conduction_bottom_at": "Γ", "distance_to_the_next_conduction_band_eV": 1.13, "hole_mass_mₑ": 0.77, "hole_masses_by_direction_mₑ": {"in the ab plane": 0.62, "along c": 1.6}, "hole_density_of_states_mass_mₑ": 4.0, "effective_density_of_valence_states_at_300_K_per_cm3": 2e+20, "valence_top_at": "near k = (0.18, 0.18, 0)", "distance_to_the_next_valence_band_eV": 0.0}, "structure": {"cell": {"a": 5.457, "c": 11.683}, "sites": [["Mg", "2a", 0, 0, 0], ["Ga", "4d", 0, 0.5, 0.25], ["Se", "8i", 0.2281, 0.2281, 0.375]], "relaxed_in": "r²SCAN+rVV10", "starting_structure": "a calculated one from the Alexandria database"}, "ground_state": {"method": "r²SCAN+rVV10", "program": "dft", "energy_above_hull_meV_per_atom": 17, "magnetic_order": "none"}, "notes_on_the_results": {"notes": ["The valence band comes within 0.02 eV of its top at Γ too.", "The remaining notes are on the crystal's structure and ground state.", "The crystal lies 17 meV per atom above another structure of this formula, one built by analogy with a form of ZnGa₂Se₄, in space group I-4."]}, "run_times": {"this_property": ["r²SCAN+rVV10 single point with band energies, 2 runs (7 atoms, 75 k-points): 7 s (bands at 1 k-point) and 10 s (bands at 38 k-points) on 4 vCPUs (AMD EPYC).", "r²SCAN+rVV10 single point with band energies, 5 runs (7 atoms, 75 k-points): from 9 s to 18 s (both of those: bands at 320 k-points) on 16 vCPUs (AMD EPYC), summing to 61 s.", "BoltzTraP2, band interpolation and Boltzmann transport (7 atoms, 4 bands, 690 irreducible k-points): 16 s on 4 vCPUs (Intel Xeon).", "Together these used 18 vCPU-minutes."]}}